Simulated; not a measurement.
{"formula": "AsTeS3", "space_group": "P2_1/c", "property": "refractive index and optical absorption", "method": {"name": "r²SCAN with spin–orbit coupling, by independent particles, with the shift that would give HSE06's gap without the coupling, and without excitons, local fields or phonons", "program": "dft", "known_error": "In our tests it missed 15 measured gaps of compounds of Tl, Pb or Bi by 0.4 eV on average, mostly too low, and eight refractive indices were 4% too high."}, "notes": ["Each transition is smeared by 0.1 eV, which limits how well an onset is placed.", "Local fields would lower the index and the absorption most for light polarised perpendicular to its chains."], "caution": "Some of these results are doubtful; see the notes after them.", "structure": {"cell": {"a": 3.569, "b": 16.459, "c": 9.016, "beta": 91.26}, "sites": [["As", "4e", 0.2515, 0.1237, 0.4737], ["Te", "4e", 0.2913, 0.5839, 0.6313], ["S", "4e", 0.2465, 0.7059, 0.9482], ["S", "4e", 0.2528, 0.029, 0.6586], ["S", "4e", 0.2747, 0.0949, 0.0657]], "relaxed_in": "r²SCAN+rVV10", "starting_structure": "a calculated one from the Alexandria database"}, "values": {"refractive_index_at_long_wavelengths": 3.62, "electronic_permittivity": 13.1, "refractive_index_at_589_nm": 3.75, "refractive_index_at_589_nm_by_polarisation": {"along b": 3.05, "at 29° from c": 3.2, "at 31° from a": 4.75}, "birefringence_at_long_wavelengths": 0.541, "birefringence_at_589_nm": 1.7, "abbe_number": null, "onset_of_direct_absorption_at_1_per_μm_eV": 0.44, "onset_above_band_gap_eV": 0.0, "onset_of_direct_absorption_at_10_per_μm_eV": 0.93, "direct_absorption_at_589_nm_per_μm": 16, "efficiency_of_an_ideal_solar_cell_0.5_μm_thick_by_direct_absorption_percent": 11.3}, "ground_state": {"method": "r²SCAN+rVV10", "program": "dft", "energy_above_hull_meV_per_atom": 113, "magnetic_order": "none"}, "notes_on_the_results": {"notes": ["Every transition is moved up by 0.22 eV, which without the coupling would make the least direct gap 0.44 eV, as in HSE06. The coupling leaves r²SCAN's least direct gap as it is. It leaves r²SCAN's band gap as it is, so the band gap is taken as the 0.44 eV in HSE06.", "The absorption at 589 nm is rough: near that height above the edge, a sum on this k-mesh without the coupling is up to 30% off the converged absorption. The absorption that is given below without the coupling is the converged one.", "Some polarisation reaches 1 per μm at 0.44 eV, and at 0.81 eV all of them do, a spread of 0.36 eV. The first polarisation lies along b and the last at 24° from c, 90° apart.", "Up to 7 eV, the mean ε₂, smoothed, has peaks of 6.7 at 1.0 eV and 13 at 3.9 eV.", "Light of 589 nm lies above the direct gap, so the index there is the real part of a complex one, which we haven't tested and which can change fast with the wavelength. The mean index rises by 0.0213 from 656 to 486 nm, for an Abbe number of 129.2, which doesn't count, since the crystal absorbs at or near those wavelengths.", "Sunlight (AM1.5G) offers 66.8 mA/cm² above the band gap of 0.44 eV, of which a film 500 nm thick on a mirror, with no reflection at its front, absorbs 63.7. With only the radiative loss of a perfect absorber with that gap, a film's efficiency would be 11.3%.", "Without the coupling, by the same functional and shift, absorption would reach 1 per μm at 0.44 eV, which is at its band gap of 0.44 eV; the spread between polarisations would be 0.38 eV; at 589 nm the absorption would be 18 per μm and the index 3.77; a film's efficiency would be 11.0%.", "The onsets share the error of HSE06's gap. In our tests on 27 semiconductors to which it gave under 1 eV, HSE06 missed the measured gap by 0.2 eV on average.", "The remaining notes are on the crystal's structure and ground state.", "In r²SCAN+rVV10, a gap as narrow as this crystal's is often half the real one, or less."]}, "run_times": {"this_property": ["r²SCAN single point (20 atoms, 20 k-points): 13 s on 4 vCPUs (AMD EPYC).", "r²SCAN single point (20 atoms, 72 k-points): 10 s on 16 vCPUs (AMD EPYC).", "r²SCAN single point with band energies, 3 runs (20 atoms, 40 k-points): from 10 s (bands at 17 k-points) to 33 s (bands at 117 k-points) on 16 vCPUs (AMD EPYC), summing to 57 s.", "HSE06 single point with band energies, 2 runs (20 atoms, 28 k-points): 41 s (bands at 5 k-points) and 86 s (bands at 8 k-points) on 32 vCPUs (AMD EPYC).", "r²SCAN+SOC single point with band energies (20 atoms, 32 k-points, with a search for the band edges over many further k-points): 31 s on 16 vCPUs (AMD EPYC).", "r²SCAN+SOC ground state and band symmetries (20 atoms, 64 k-points): 3.7 min on 16 vCPUs (AMD EPYC).", "r²SCAN+SOC single point with independent-particle optics (20 atoms, 42 k-points, 336-point k-mesh for the optics, 190 empty bands): 36 min on 32 vCPUs (AMD EPYC).", "r²SCAN single point with independent-particle optics, 2 runs (20 atoms, 95 empty bands): 2.7 min (42 k-points, 336-point k-mesh for the optics) and 15 min (72 k-points) on 16 vCPUs (AMD EPYC).", "Together these used 27 vCPU-hours."]}}